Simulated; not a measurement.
{"formula": "Ca2ZnBi2", "space_group": "Ibam", "property": "electric field gradients and quadrupole couplings", "method": {"name": "r²SCAN+rVV10", "program": "dft", "known_error": "In our tests on 74 crystals, 83 quadrupole couplings of various elements lay typically 10% from the measured ones, and within 25% four times in five, though small ones can be far off."}, "notes": ["The gradients are for atoms at rest. Vzz is the tensor's principal value of largest size. A coupling is the size of eQVzz/h, for the isotope's tabulated quadrupole moment Q (Stone, IAEA, INDC(NDS)-0833, 2021, and for Bi arXiv:2503.19488). The gradients are calculated with harder PAW data than usual, which can change the gradients at elements other than Bi by about a tenth.", "Spin–orbit coupling is left out, which can move the gradients at and beside Bi. In our tests it moved some heavy elements' by next to nothing, and Bi's in Bi₂Se₃ by over half."], "caution": "Some of these results are doubtful; see the notes after them.", "structure": {"cell": {"a": 6.747, "b": 13.212, "c": 6.609}, "sites": [["Ca", "8j", 0.2071, 0.3681, 0], ["Zn", "4a", 0, 0, 0.25], ["Bi", "8j", 0.2276, 0.1245, 0]], "relaxed_in": "r²SCAN+rVV10", "starting_structure": "a guess, made by putting other elements into another crystal's structure, and relaxing or resizing it with learned potentials"}, "values": {"sites": {"Ca": {"Vzz_1e21_V_per_m2": -0.61, "asymmetry": 0.26, "isotope": "43Ca", "quadrupole_coupling_size_MHz": 0.602, "highest_NQR_line_MHz": 0.128}, "Zn": {"Vzz_1e21_V_per_m2": 1.53, "asymmetry": 0.07, "isotope": "67Zn", "quadrupole_coupling_size_MHz": 4.5, "highest_NQR_line_MHz": 1.35}, "Bi": {"Vzz_1e21_V_per_m2": -34.3, "asymmetry": 0.48, "Vzz_axis": "at 90° to its shortest bond (to Zn)", "isotope": "209Bi", "quadrupole_coupling_size_MHz": 350, "highest_NQR_line_MHz": 57.2}}}, "ground_state": {"method": "r²SCAN+rVV10", "program": "dft", "energy_above_hull_meV_per_atom": 21, "magnetic_order": "none"}, "notes_on_the_results": {"notes": ["By Löwdin's projections, Bi's p orbital along the axis of Vzz holds 1.51 electrons, and the two across it 1.39 each on average. These counts move charge from anions to cations, so they compare only between sites with like neighbours, and to about 0.03 electron. In our tests an imbalance of under 0.2 electron followed the gradient poorly.", "At Ca and Zn, a coarser mesh of k-points may change the gradient by up to a quarter, or by 0.04 × 10²¹ V/m² where it is small.", "The remaining notes are on the crystal's structure and ground state.", "Another structure of this formula, one from OQMD in space group Cmc2_1, lies 13 meV per atom below the crystal.", "Spin–orbit coupling takes the ground state's density of states at the Fermi level from 0.07 to 0.10 per eV per atom."]}, "run_times": {"this_property": ["r²SCAN+rVV10 single point with electric field gradients, 2 runs (10 atoms, 800 eV cutoff): 30 s (640 k-points) and 2.3 min (1,600 k-points) on 16 vCPUs.", "r²SCAN+rVV10 single point (10 atoms, 320 k-points): 18 s on 16 vCPUs (Intel Xeon).", "Together these used 50 vCPU-minutes."]}}